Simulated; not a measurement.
{"material": "amorphous Be₁O₀.₆₁N₀.₂₆ on InSb", "family": "amorphous insulators on silicon, germanium and other cubic channels", "design": {"channel": "InSb", "host": "Be", "guest": null, "share": 0.3, "nitrogen": 0.3}, "what": "one periodic stack of amorphous Be₁O₀.₆₁N₀.₂₆ and InSb(001), with two interfaces", "formula": "Be126In48N36O84Sb40", "method": "A stack is periodic, with two abrupt interfaces on InSb(001), and has no native oxide, interlayer, hydrogen or fixed charge. Both of the channel's faces end in In. The insulator has just enough extra anions to take the electrons of the faces' cut bonds. The insulator was melted and quenched between the faces by the learned potential PET-MAD, with every mass set to 25 u, under restraints that keep the channel whole, its back bonds free of anions, the anions apart and the film unpolarised. Then r²SCAN relaxed it for up to about eight steps at one k-point, with the channel's inner planes held, and lined up the two sides by the potentials at their atoms. The insulator's edges are medians over 6 cells of the glass alone, which PET-MAD quenched and r²SCAN relaxed. They are from PBE0 with 1/ε∞ of exact exchange, in one snapshot of PET-MAD's zero-point and 300 K vibrations. The channel's edges are HSE06's at r²SCAN's lattice, with the valence edge raised as spin–orbit coupling raises r²SCAN's. The code is our DFT code, but for the channel's lattice and spin–orbit shift and the glass's ε∞, which are VASP's.", "check_against_measurements": {"summary": "This method failed its check, against internal photoemission from one group on 12 channels and photoemission from seven groups on silicon. Between channels, a change in the insulator's conduction edge over the channel's valence edge was 0.68 eV off (root mean square), where 0.5 was allowed and predicting no change gives 0.70. A change of insulator was 0.69 eV off for electrons, against 0.64, and 0.87 for holes, against 0.92. Without silica, both were about twice as far off as predicting no change. Against internal photoemission, the conduction edges of insulators other than silica lay 0.5 eV too low on silicon, on average, and 0.5 eV too high on germanium. Barriers for holes were 0.7 eV too high on average, and Al₂O₃'s and HfO₂'s on silicon 0.9 to 2.3 eV too high. Nine of the alloy channels weren't compared, SiGe among them. The channel's gap, which the barrier for electrons subtracts, is unchecked, as are the density, the permittivity and the bonds.", "properties": {}}, "caveats": ["The potential feels no long-range field, and it sets where the ions near the interface end up, and so the interface's dipole. Melting eight pairs again in r²SCAN moved their mean barriers by up to 0.7 eV, and the standard errors leave that out.", "A stack has a gap if r²SCAN gives it over 0.3 eV at its one k-point. The others are averaged in, and the mean is unsound if they are the majority.", "By our own rule, a cell is partly crystallised if its cations' strongest Bragg peak is over half a perfect crystal's. Glassy ones have 0.15 to 0.4 of it, and some lie between.", "The hybrid's gaps of these glasses can miss those of real films by about 2 eV either way. Silica's is 9.9 eV against a measured 8.9 (Afanas'ev and Stesmans, 2000)."], "caution": "Some of these results are doubtful; see the notes after them.", "this_stack": {"electron_barrier_ev": 3.885, "hole_barrier_ev": 2.683, "r2scan_gap_at_one_k_point_ev": 1.111}, "mean_of_all_stacks": {"electron_barrier_ev": 4.282, "hole_barrier_ev": 2.287, "percent_with_a_gap": 90.0}, "partly_crystallised": false, "strongest_bragg_peak_of_the_cations": 0.116, "mean_atom_of_the_channel_faces": {"bonds_to_insulator_anions": 2.062, "bonds_to_insulator_cations": 0.438, "bonds_along_the_face": 0.0, "share_with_under_four_bonds": 0.062}, "largest_force_left_ev_angstrom": 0.148, "quench_ps": 15.3, "structure_from_learned_potential": {"lattice_angstrom": [[13.113, 0.0, 0.0], [0.0, 13.113, 0.0], [0.0, 0.0, 30.702]], "sites_fractional": [["In", 0.9321, 0.0587, 0.5589], ["In", 0.264, 0.2554, 0.5068], ["In", 0.0139, 0.5097, 0.5457], ["In", 0.1982, 0.7232, 0.5378], ["In", 0.5166, 0.9691, 0.5245], ["In", 0.7142, 0.2745, 0.5434], ["In", 0.4678, 0.484, 0.5157], ["In", 0.746, 0.7092, 0.54], ["Sb", 0.112, 0.385, 0.4786], ["Sb", 0.3836, 0.099, 0.4745], ["Sb", 0.0951, 0.8856, 0.4926], ["Sb", 0.3585, 0.6438, 0.4792], ["Sb", 0.6135, 0.3677, 0.4729], ["Sb", 0.8555, 0.1539, 0.4851], ["Sb", 0.658, 0.8614, 0.4772], ["Sb", 0.8826, 0.6127, 0.4826], ["In", 0.998, 0.2509, 0.4267], ["In", 0.2331, 0.98, 0.4296], ["In", 0.0011, 0.7539, 0.43], ["In", 0.2494, 0.5039, 0.427], ["In", 0.4918, 0.239, 0.4231], ["In", 0.7576, 0.0075, 0.4269], ["In", 0.5037, 0.7548, 0.428], ["In", 0.7498, 0.4987, 0.4271], ["Sb", 0.125, 0.125, 0.3737], ["Sb", 0.375, 0.375, 0.3737], ["Sb", 0.125, 0.625, 0.3737], ["Sb", 0.375, 0.875, 0.3737], ["Sb", 0.625, 0.125, 0.3737], ["Sb", 0.875, 0.375, 0.3737], ["Sb", 0.625, 0.625, 0.3737], ["Sb", 0.875, 0.875, 0.3737], ["In", 0.0, 0.0, 0.3203], ["In", 0.25, 0.25, 0.3203], ["In", 0.0, 0.5, 0.3203], ["In", 0.25, 0.75, 0.3203], ["In", 0.5, 0.0, 0.3203], ["In", 0.75, 0.25, 0.3203], ["In", 0.5, 0.5, 0.3203], ["In", 0.75, 0.75, 0.3203], ["Sb", 0.125, 0.375, 0.2669], ["Sb", 0.375, 0.125, 0.2669], ["Sb", 0.125, 0.875, 0.2669], ["Sb", 0.375, 0.625, 0.2669], ["Sb", 0.625, 0.375, 0.2669], ["Sb", 0.875, 0.125, 0.2669], ["Sb", 0.625, 0.875, 0.2669], ["Sb", 0.875, 0.625, 0.2669], ["In", 0.0, 0.25, 0.2136], ["In", 0.25, 0.0, 0.2136], ["In", 0.0, 0.75, 0.2136], ["In", 0.25, 0.5, 0.2136], ["In", 0.5, 0.25, 0.2136], ["In", 0.75, 0.0, 0.2136], ["In", 0.5, 0.75, 0.2136], ["In", 0.75, 0.5, 0.2136], ["Sb", 0.125, 0.125, 0.1602], ["Sb", 0.375, 0.375, 0.1602], ["Sb", 0.125, 0.625, 0.1602], ["Sb", 0.375, 0.875, 0.1602], ["Sb", 0.625, 0.125, 0.1602], ["Sb", 0.875, 0.375, 0.1602], ["Sb", 0.625, 0.625, 0.1602], ["Sb", 0.875, 0.875, 0.1602], ["In", 0.0048, 0.9923, 0.1078], ["In", 0.2471, 0.2521, 0.1079], ["In", 0.0106, 0.4855, 0.1068], ["In", 0.2547, 0.7455, 0.1101], ["In", 0.5092, 0.9935, 0.1093], ["In", 0.7532, 0.2491, 0.1067], ["In", 0.5071, 0.4949, 0.1086], ["In", 0.7557, 0.7461, 0.1054], ["Sb", 0.1199, 0.3516, 0.0475], ["Sb", 0.3875, 0.129, 0.0612], ["Sb", 0.1283, 0.8588, 0.0553], ["Sb", 0.3892, 0.6307, 0.0601], ["Sb", 0.6463, 0.3905, 0.0518], ["Sb", 0.8769, 0.1126, 0.0552], ["Sb", 0.643, 0.8882, 0.0529], ["Sb", 0.8995, 0.6239, 0.0565], ["In", 0.0234, 0.1739, 0.9957], ["In", 0.2583, 0.9981, 0.0162], ["In", 0.0569, 0.7034, 0.9982], ["In", 0.2437, 0.5137, 0.018], ["In", 0.5214, 0.2519, 0.0113], ["In", 0.7693, 0.9983, 0.9904], ["In", 0.51, 0.7645, 0.0079], ["In", 0.794, 0.5009, 0.9975], ["Be", 0.3677, 0.314, 0.8602], ["O", 0.6499, 0.8667, 0.6266], ["O", 0.5707, 0.1328, 0.7663], ["Be", 0.3137, 0.9461, 0.7636], ["O", 0.087, 0.2815, 0.6424], ["O", 0.4194, 0.0877, 0.8244], ["Be", 0.2971, 0.6745, 0.8614], ["Be", 0.3112, 0.1014, 0.8493], ["O", 0.5855, 0.8675, 0.8767], ["Be", 0.1618, 0.0078, 0.9415], ["Be", 0.3701, 0.1747, 0.6681], ["Be", 0.9086, 0.626, 0.9293], ["Be", 0.0926, 0.5333, 0.9367], ["O", 0.4243, 0.393, 0.7385], ["Be", 0.597, 0.4276, 0.6003], ["Be", 0.6063, 0.7551, 0.7473], ["O", 0.8271, 0.8121, 0.59], ["Be", 0.7829, 0.6572, 0.7054], ["Be", 0.6924, 0.9327, 0.7452], ["O", 0.9761, 0.5267, 0.9384], ["Be", 0.411, 0.54, 0.9326], ["O", 0.47, 0.8969, 0.6609], ["Be", 0.2705, 0.402, 0.9284], ["O", 0.0256, 0.0852, 0.6148], ["Be", 0.8976, 0.0896, 0.91], ["O", 0.9317, 0.8206, 0.7361], ["Be", 0.3937, 0.4962, 0.6011], ["O", 0.7315, 0.7844, 0.84], ["Be", 0.3248, 0.3328, 0.5778], ["Be", 0.3736, 0.0155, 0.9264], ["N", 0.4037, 0.1751, 0.7192], ["Be", 0.7183, 0.1766, 0.9284], ["Be", 0.1316, 0.082, 0.7254], ["Be", 0.8792, 0.0553, 0.7094], ["O", 0.5984, 0.6846, 0.5602], ["Be", 0.8115, 0.1241, 0.7745], ["N", 0.4449, 0.1918, 0.6262], ["O", 0.5492, 0.476, 0.849], ["O", 0.3345, 0.1158, 0.9036], ["Be", 0.7113, 0.1166, 0.858], ["O", 0.7519, 0.8113, 0.9296], ["Be", 0.1972, 0.5552, 0.6113], ["O", 0.2572, 0.1382, 0.6513], ["N", 0.8001, 0.0085, 0.6], ["Be", 0.9785, 0.0252, 0.8172], ["N", 0.4726, 0.6971, 0.6231], ["Be", 0.5167, 0.8966, 0.7791], ["O", 0.6095, 0.1414, 0.6841], ["Be", 0.3498, 0.2929, 0.7314], ["Be", 0.2632, 0.0187, 0.6344], ["Be", 0.6774, 0.4259, 0.769], ["N", 0.6943, 0.1937, 0.6065], ["Be", 0.1822, 0.2283, 0.6691], ["Be", 0.5514, 0.6088, 0.595], ["Be", 0.9307, 0.5359, 0.6383], ["Be", 0.1233, 0.6689, 0.8333], ["O", 0.871, 0.431, 0.7409], ["Be", 0.737, 0.6118, 0.7714], ["N", 0.9627, 0.8975, 0.6538], ["Be", 0.197, 0.9236, 0.7032], ["Be", 0.8847, 0.9037, 0.6152], ["N", 0.932, 0.848, 0.8774], ["Be", 0.5807, 0.2051, 0.6397], ["Be", 0.6262, 0.5664, 0.7088], ["Be", 0.4935, 0.6135, 0.6609], ["N", 0.007, 0.0635, 0.7066], ["N", 0.6681, 0.6576, 0.7349], ["O", 0.3457, 0.7125, 0.8118], ["O", 0.6351, 0.6807, 0.9833], ["Be", 0.3493, 0.6916, 0.6112], ["Be", 0.0308, 0.8784, 0.7525], ["O", 0.9274, 0.7364, 0.8124], ["Be", 0.6906, 0.8208, 0.67], ["O", 0.7996, 0.3413, 0.6634], ["O", 0.7735, 0.2432, 0.7474], ["N", 0.7627, 0.0317, 0.7379], ["Be", 0.9866, 0.3956, 0.719], ["Be", 0.0201, 0.2472, 0.905], ["N", 0.6092, 0.3376, 0.7921], ["N", 0.5365, 0.779, 0.7894], ["O", 0.2018, 0.0437, 0.8459], ["Be", 0.5413, 0.9147, 0.6154], ["Be", 0.8707, 0.3155, 0.7604], ["O", 0.7243, 0.1402, 0.8097], ["Be", 0.9994, 0.7556, 0.8989], ["Be", 0.1668, 0.5243, 0.7052], ["O", 0.8282, 0.3964, 0.9474], ["O", 0.352, 0.3787, 0.5343], ["Be", 0.5062, 0.919, 0.7061], ["Be", 0.8942, 0.5232, 0.7727], ["O", 0.7255, 0.5107, 0.7976], ["Be", 0.729, 0.7124, 0.9569], ["Be", 0.058, 0.6767, 0.6142], ["Be", 0.5005, 0.1504, 0.8509], ["O", 0.1214, 0.7554, 0.6382], ["Be", 0.5554, 0.2624, 0.9117], ["Be", 0.3482, 0.0669, 0.7258], ["Be", 0.6272, 0.832, 0.8242], ["Be", 0.1527, 0.7262, 0.7403], ["Be", 0.0068, 0.0147, 0.6567], ["Be", 0.5442, 0.3478, 0.8369], ["Be", 0.7003, 0.3189, 0.6285], ["O", 0.1262, 0.1918, 0.8994], ["N", 0.045, 0.9261, 0.8016], ["Be", 0.9545, 0.6186, 0.8429], ["O", 0.5236, 0.5433, 0.9338], ["Be", 0.8022, 0.4943, 0.5847], ["N", 0.4924, 0.9846, 0.9303], ["Be", 0.7181, 0.5766, 0.6411], ["O", 0.5672, 0.0329, 0.5956], ["O", 0.3406, 0.6191, 0.9068], ["N", 0.2375, 0.016, 0.7331], ["O", 0.8203, 0.1389, 0.6755], ["Be", 0.5267, 0.1539, 0.7191], ["Be", 0.2406, 0.2114, 0.8953], ["Be", 0.1999, 0.2278, 0.8072], ["O", 0.1192, 0.8356, 0.7175], ["Be", 0.7373, 0.3818, 0.9165], ["Be", 0.5346, 0.3768, 0.7522], ["O", 0.9738, 0.4505, 0.674], ["Be", 0.5105, 0.8633, 0.9203], ["Be", 0.3949, 0.2126, 0.922], ["O", 0.3094, 0.2966, 0.9185], ["O", 0.2794, 0.2272, 0.8447], ["O", 0.8577, 0.6385, 0.8761], ["Be", 0.7407, 0.8956, 0.5988], ["O", 0.9513, 0.6517, 0.6306], ["N", 0.4954, 0.2003, 0.9505], ["N", 0.4751, 0.8665, 0.5716], ["N", 0.9177, 0.4556, 0.5954], ["O", 0.6713, 0.2853, 0.9178], ["Be", 0.3137, 0.6516, 0.698], ["O", 0.6305, 0.9447, 0.7909], ["Be", 0.8524, 0.8736, 0.9176], ["O", 0.6174, 0.4472, 0.725], ["Be", 0.8449, 0.4432, 0.6886], ["Be", 0.8441, 0.7556, 0.8508], ["O", 0.945, 0.2751, 0.7182], ["Be", 0.8448, 0.7118, 0.626], ["Be", 0.6804, 0.0729, 0.5979], ["Be", 0.5943, 0.4356, 0.6738], ["N", 0.5064, 0.4982, 0.5814], ["O", 0.8746, 0.9803, 0.9396], ["O", 0.2676, 0.8956, 0.802], ["Be", 0.9042, 0.7305, 0.7647], ["Be", 0.2285, 0.8079, 0.6367], ["O", 0.3118, 0.5806, 0.6033], ["Be", 0.427, 0.7892, 0.6536], ["Be", 0.2248, 0.8774, 0.9094], ["O", 0.8511, 0.6287, 0.753], ["O", 0.9196, 0.1094, 0.7924], ["N", 0.1622, 0.6018, 0.9714], ["Be", 0.0731, 0.403, 0.6492], ["Be", 0.1065, 0.1163, 0.8588], ["O", 0.4168, 0.5873, 0.6983], ["N", 0.9724, 0.5106, 0.8129], ["Be", 0.3127, 0.1481, 0.6007], ["Be", 0.6693, 0.2313, 0.7797], ["N", 0.4742, 0.7581, 0.9415], ["O", 0.8017, 0.5485, 0.6751], ["Be", 0.4569, 0.0791, 0.6048], ["Be", 0.5503, 0.0862, 0.9491], ["O", 0.1127, 0.9217, 0.914], ["Be", 0.0173, 0.1853, 0.7119], ["O", 0.9234, 0.308, 0.8049], ["O", 0.2089, 0.925, 0.6535], ["O", 0.1329, 0.2045, 0.7188], ["O", 0.7886, 0.1284, 0.8938], ["O", 0.2625, 0.2354, 0.5751], ["N", 0.6022, 0.5544, 0.6565], ["Be", 0.2458, 0.5648, 0.9331], ["O", 0.0495, 0.6714, 0.8705], ["N", 0.2889, 0.7949, 0.8835], ["N", 0.7192, 0.4033, 0.5869], ["Be", 0.2365, 0.4895, 0.8559], ["Be", 0.0744, 0.4578, 0.7912], ["Be", 0.7163, 0.1038, 0.6982], ["Be", 0.369, 0.7384, 0.9167], ["Be", 0.4212, 0.5165, 0.7396], ["Be", 0.2661, 0.4029, 0.656], ["Be", 0.0126, 0.2042, 0.6201], ["Be", 0.2434, 0.6508, 0.7866], ["N", 0.9918, 0.3603, 0.886], ["O", 0.2195, 0.5988, 0.8365], ["Be", 0.9798, 0.2061, 0.8052], ["Be", 0.1675, 0.9559, 0.8146], ["N", 0.4386, 0.9689, 0.7489], ["O", 0.2544, 0.3003, 0.771], ["Be", 0.1015, 0.4076, 0.875], ["O", 0.9009, 0.2315, 0.6047], ["O", 0.0927, 0.1872, 0.814], ["O", 0.2609, 0.3195, 0.6914], ["Be", 0.8916, 0.8273, 0.6883], ["Be", 0.9807, 0.8388, 0.8281], ["O", 0.3599, 0.3876, 0.6225], ["O", 0.9645, 0.7286, 0.9453], ["N", 0.1801, 0.4699, 0.9063], ["O", 0.6673, 0.103, 0.9631], ["Be", 0.3614, 0.9014, 0.5828], ["O", 0.1387, 0.7216, 0.7897], ["Be", 0.5634, 0.9845, 0.8864], ["N", 0.5757, 0.3419, 0.6431], ["O", 0.1526, 0.412, 0.8255], ["O", 0.6247, 0.8615, 0.7144], ["O", 0.5977, 0.0875, 0.8672], ["Be", 0.4656, 0.0764, 0.7789], ["Be", 0.8677, 0.3481, 0.6129], ["Be", 0.3084, 0.8172, 0.8324], ["O", 0.3173, 0.7488, 0.6677], ["Be", 0.9502, 0.3945, 0.8373], ["N", 0.1185, 0.6113, 0.5759], ["Be", 0.5903, 0.5378, 0.8931], ["O", 0.7102, 0.4797, 0.8869], ["O", 0.0993, 0.4207, 0.7403], ["O", 0.1397, 0.0726, 0.9819], ["Be", 0.441, 0.4959, 0.8238], ["O", 0.332, 0.4763, 0.9587], ["Be", 0.6682, 0.4776, 0.8384], ["Be", 0.9318, 0.4227, 0.9235], ["Be", 0.4601, 0.3127, 0.6305], ["Be", 0.0092, 0.9425, 0.8901], ["N", 0.2216, 0.6204, 0.7308], ["N", 0.3458, 0.4293, 0.8399], ["Be", 0.7553, 0.5964, 0.898], ["N", 0.7953, 0.7577, 0.6734], ["O", 0.2897, 0.7964, 0.5903], ["O", 0.2769, 0.9568, 0.9459], ["Be", 0.5205, 0.7582, 0.5799], ["Be", 0.4548, 0.6877, 0.7938], ["O", 0.6443, 0.6577, 0.8963], ["Be", 0.0666, 0.834, 0.6657], ["N", 0.3453, 0.0233, 0.5954], ["O", 0.4518, 0.567, 0.7834], ["Be", 0.8299, 0.2517, 0.6971], ["Be", 0.6604, 0.0596, 0.7823], ["Be", 0.8116, 0.1527, 0.623], ["O", 0.9916, 0.0524, 0.8692], ["O", 0.7951, 0.6135, 0.9487], ["O", 0.951, 0.1832, 0.9367], ["N", 0.4859, 0.2679, 0.8675], ["Be", 0.6794, 0.7816, 0.887], ["Be", 0.5643, 0.6608, 0.9399], ["Be", 0.1768, 0.3173, 0.7322], ["N", 0.172, 0.4814, 0.6539], ["O", 0.771, 0.6108, 0.5978], ["Be", 0.2637, 0.3825, 0.8074]]}, "structure_after_r2scan": {"lattice_angstrom": [[13.113, 0.0, 0.0], [0.0, 13.113, 0.0], [0.0, 0.0, 30.702]], "sites_fractional": [["In", 0.9167, 0.0773, 0.5606], ["In", 0.2597, 0.2602, 0.5057], ["In", 0.0033, 0.5186, 0.5456], ["In", 0.1942, 0.7306, 0.5364], ["In", 0.5105, 0.978, 0.5241], ["In", 0.7036, 0.2816, 0.5428], ["In", 0.4626, 0.4907, 0.5153], ["In", 0.7359, 0.7179, 0.5389], ["Sb", 0.1082, 0.3909, 0.4792], ["Sb", 0.379, 0.1042, 0.4739], ["Sb", 0.0935, 0.8893, 0.4897], ["Sb", 0.3538, 0.6489, 0.4782], ["Sb", 0.6074, 0.3746, 0.4719], ["Sb", 0.8511, 0.1634, 0.4836], ["Sb", 0.6534, 0.8698, 0.4772], ["Sb", 0.8754, 0.6196, 0.4824], ["In", 0.0003, 0.2535, 0.4269], ["In", 0.2328, 0.9804, 0.4287], ["In", 0.0005, 0.7535, 0.4297], ["In", 0.2493, 0.5043, 0.4269], ["In", 0.4918, 0.2396, 0.4228], ["In", 0.7605, 0.0107, 0.4272], ["In", 0.5039, 0.7558, 0.4284], ["In", 0.751, 0.4995, 0.4271], ["Sb", 0.125, 0.125, 0.3737], ["Sb", 0.375, 0.375, 0.3737], ["Sb", 0.125, 0.625, 0.3737], ["Sb", 0.375, 0.875, 0.3737], ["Sb", 0.625, 0.125, 0.3737], ["Sb", 0.875, 0.375, 0.3737], ["Sb", 0.625, 0.625, 0.3737], ["Sb", 0.875, 0.875, 0.3737], ["In", 0.0, 0.0, 0.3203], ["In", 0.25, 0.25, 0.3203], ["In", 0.0, 0.5, 0.3203], ["In", 0.25, 0.75, 0.3203], ["In", 0.5, 0.0, 0.3203], ["In", 0.75, 0.25, 0.3203], ["In", 0.5, 0.5, 0.3203], ["In", 0.75, 0.75, 0.3203], ["Sb", 0.125, 0.375, 0.2669], ["Sb", 0.375, 0.125, 0.2669], ["Sb", 0.125, 0.875, 0.2669], ["Sb", 0.375, 0.625, 0.2669], ["Sb", 0.625, 0.375, 0.2669], ["Sb", 0.875, 0.125, 0.2669], ["Sb", 0.625, 0.875, 0.2669], ["Sb", 0.875, 0.625, 0.2669], ["In", 0.0, 0.25, 0.2136], ["In", 0.25, 0.0, 0.2136], ["In", 0.0, 0.75, 0.2136], ["In", 0.25, 0.5, 0.2136], ["In", 0.5, 0.25, 0.2136], ["In", 0.75, 0.0, 0.2136], ["In", 0.5, 0.75, 0.2136], ["In", 0.75, 0.5, 0.2136], ["Sb", 0.125, 0.125, 0.1602], ["Sb", 0.375, 0.375, 0.1602], ["Sb", 0.125, 0.625, 0.1602], ["Sb", 0.375, 0.875, 0.1602], ["Sb", 0.625, 0.125, 0.1602], ["Sb", 0.875, 0.375, 0.1602], ["Sb", 0.625, 0.625, 0.1602], ["Sb", 0.875, 0.875, 0.1602], ["In", 0.0011, 0.9955, 0.1073], ["In", 0.2454, 0.2537, 0.1069], ["In", 0.0063, 0.4888, 0.106], ["In", 0.2521, 0.7481, 0.1098], ["In", 0.5058, 0.997, 0.1089], ["In", 0.7519, 0.2506, 0.1063], ["In", 0.5041, 0.4978, 0.1079], ["In", 0.7535, 0.7483, 0.1048], ["Sb", 0.1167, 0.3552, 0.0461], ["Sb", 0.385, 0.1306, 0.059], ["Sb", 0.124, 0.8617, 0.0547], ["Sb", 0.3836, 0.6319, 0.0585], ["Sb", 0.6424, 0.3909, 0.0512], ["Sb", 0.8711, 0.1139, 0.0542], ["Sb", 0.6372, 0.8895, 0.0519], ["Sb", 0.8948, 0.6268, 0.0544], ["In", 0.0157, 0.1833, 0.9948], ["In", 0.2496, 0.0044, 0.0152], ["In", 0.0473, 0.7118, 0.9963], ["In", 0.2337, 0.5218, 0.0156], ["In", 0.5188, 0.254, 0.0091], ["In", 0.7564, 0.0049, 0.9892], ["In", 0.4995, 0.7689, 0.0064], ["In", 0.7818, 0.5071, 0.996], ["Be", 0.3563, 0.3225, 0.8592], ["O", 0.6401, 0.8743, 0.6246], ["O", 0.5573, 0.1414, 0.7656], ["Be", 0.3027, 0.9553, 0.7619], ["O", 0.076, 0.2939, 0.6416], ["O", 0.4074, 0.0947, 0.824], ["Be", 0.2849, 0.6825, 0.8596], ["Be", 0.2989, 0.11, 0.8485], ["O", 0.574, 0.8759, 0.8753], ["Be", 0.1518, 0.015, 0.941], ["Be", 0.3581, 0.1866, 0.6664], ["Be", 0.8976, 0.6333, 0.9287], ["Be", 0.082, 0.5421, 0.9351], ["O", 0.4133, 0.4038, 0.7369], ["Be", 0.589, 0.4367, 0.5994], ["Be", 0.5964, 0.7641, 0.746], ["O", 0.8177, 0.82, 0.5876], ["Be", 0.7743, 0.6677, 0.704], ["Be", 0.6808, 0.9419, 0.7444], ["O", 0.9656, 0.5343, 0.9371], ["Be", 0.4011, 0.5495, 0.9306], ["O", 0.4616, 0.9081, 0.6591], ["Be", 0.2599, 0.4107, 0.9266], ["O", 0.0152, 0.0972, 0.6151], ["Be", 0.8855, 0.0968, 0.9098], ["O", 0.9211, 0.8293, 0.734], ["Be", 0.3844, 0.5058, 0.5996], ["O", 0.7207, 0.7946, 0.8384], ["Be", 0.3177, 0.3397, 0.5768], ["Be", 0.3624, 0.0236, 0.9258], ["N", 0.3917, 0.1872, 0.7171], ["Be", 0.7074, 0.1858, 0.928], ["Be", 0.1196, 0.0903, 0.7244], ["Be", 0.8666, 0.0642, 0.7093], ["O", 0.5874, 0.6918, 0.5581], ["Be", 0.7983, 0.1327, 0.7744], ["N", 0.434, 0.2032, 0.6242], ["O", 0.5373, 0.486, 0.8479], ["O", 0.3229, 0.1235, 0.903], ["Be", 0.6986, 0.1261, 0.8575], ["O", 0.7411, 0.8189, 0.9281], ["Be", 0.1891, 0.5659, 0.6082], ["O", 0.2457, 0.1497, 0.6495], ["N", 0.7874, 0.0159, 0.5981], ["Be", 0.9667, 0.0349, 0.8161], ["N", 0.4648, 0.7075, 0.6221], ["Be", 0.5048, 0.9047, 0.7777], ["O", 0.5967, 0.1523, 0.6835], ["Be", 0.3368, 0.3037, 0.7301], ["Be", 0.2506, 0.0298, 0.6328], ["Be", 0.667, 0.4376, 0.7673], ["N", 0.6826, 0.2029, 0.6059], ["Be", 0.1702, 0.2392, 0.6686], ["Be", 0.5433, 0.6176, 0.5947], ["Be", 0.9176, 0.5468, 0.639], ["Be", 0.1105, 0.6753, 0.8314], ["O", 0.8553, 0.4385, 0.7402], ["Be", 0.7269, 0.6227, 0.7701], ["N", 0.9535, 0.9063, 0.6512], ["Be", 0.186, 0.9344, 0.7017], ["Be", 0.8741, 0.9115, 0.6131], ["N", 0.9212, 0.857, 0.876], ["Be", 0.569, 0.2156, 0.639], ["Be", 0.6165, 0.5772, 0.7071], ["Be", 0.4863, 0.6253, 0.6603], ["N", 0.994, 0.0704, 0.7063], ["N", 0.6596, 0.668, 0.7327], ["O", 0.3333, 0.722, 0.8098], ["O", 0.6245, 0.6877, 0.9811], ["Be", 0.3413, 0.7021, 0.6103], ["Be", 0.0182, 0.8902, 0.7505], ["O", 0.9154, 0.7469, 0.8107], ["Be", 0.6799, 0.8296, 0.6685], ["O", 0.7886, 0.3503, 0.6625], ["O", 0.7583, 0.252, 0.7462], ["N", 0.7501, 0.0418, 0.7375], ["Be", 0.9738, 0.4008, 0.7191], ["Be", 0.0078, 0.2544, 0.9048], ["N", 0.5987, 0.3496, 0.7911], ["N", 0.5256, 0.7871, 0.7878], ["O", 0.1896, 0.0537, 0.8439], ["Be", 0.5322, 0.9241, 0.6139], ["Be", 0.8553, 0.3237, 0.76], ["O", 0.7107, 0.1503, 0.8093], ["Be", 0.9868, 0.7629, 0.8973], ["Be", 0.165, 0.5521, 0.6975], ["O", 0.8168, 0.4039, 0.9456], ["O", 0.3498, 0.3815, 0.5329], ["Be", 0.4956, 0.9296, 0.7048], ["Be", 0.881, 0.5307, 0.7718], ["O", 0.7137, 0.5226, 0.7962], ["Be", 0.7189, 0.7197, 0.9555], ["Be", 0.049, 0.6867, 0.6122], ["Be", 0.4882, 0.1586, 0.8503], ["O", 0.1131, 0.7644, 0.6367], ["Be", 0.5441, 0.2708, 0.9097], ["Be", 0.3356, 0.0805, 0.7252], ["Be", 0.6156, 0.841, 0.823], ["Be", 0.1417, 0.7402, 0.7393], ["Be", 0.9952, 0.0243, 0.6561], ["Be", 0.5316, 0.3578, 0.8357], ["Be", 0.69, 0.3281, 0.6282], ["O", 0.1145, 0.1994, 0.8992], ["N", 0.0331, 0.9365, 0.7998], ["Be", 0.9425, 0.6245, 0.8424], ["O", 0.5137, 0.5514, 0.9322], ["Be", 0.7931, 0.5034, 0.5837], ["N", 0.4815, 0.9917, 0.9293], ["Be", 0.7101, 0.5889, 0.6397], ["O", 0.5562, 0.0421, 0.5938], ["O", 0.3298, 0.6271, 0.9043], ["N", 0.2268, 0.0261, 0.7315], ["O", 0.8071, 0.1483, 0.675], ["Be", 0.5138, 0.1641, 0.7186], ["Be", 0.2283, 0.2201, 0.8945], ["Be", 0.1864, 0.2365, 0.8067], ["O", 0.1083, 0.8471, 0.7161], ["Be", 0.7264, 0.3896, 0.9144], ["Be", 0.5235, 0.388, 0.7511], ["O", 0.9644, 0.4605, 0.6746], ["Be", 0.499, 0.8707, 0.9191], ["Be", 0.3821, 0.2205, 0.9216], ["O", 0.2973, 0.3047, 0.9175], ["O", 0.2667, 0.2356, 0.8439], ["O", 0.8464, 0.6476, 0.8747], ["Be", 0.7304, 0.9029, 0.5967], ["O", 0.9426, 0.6613, 0.6286], ["N", 0.4847, 0.2084, 0.9482], ["N", 0.4649, 0.8749, 0.57], ["N", 0.9082, 0.465, 0.5956], ["O", 0.6602, 0.2931, 0.9156], ["Be", 0.3096, 0.6677, 0.6974], ["O", 0.6179, 0.954, 0.7898], ["Be", 0.8417, 0.8817, 0.9165], ["O", 0.6061, 0.4587, 0.7235], ["Be", 0.834, 0.4519, 0.6879], ["Be", 0.8335, 0.7651, 0.8492], ["O", 0.9306, 0.2813, 0.7175], ["Be", 0.8364, 0.7214, 0.6239], ["Be", 0.67, 0.0816, 0.5973], ["Be", 0.5839, 0.4465, 0.6726], ["N", 0.4979, 0.5066, 0.5807], ["O", 0.8618, 0.988, 0.9387], ["O", 0.2555, 0.9043, 0.8001], ["Be", 0.8943, 0.7396, 0.7631], ["Be", 0.2195, 0.8185, 0.6351], ["O", 0.3037, 0.5917, 0.6007], ["Be", 0.4195, 0.8006, 0.6519], ["Be", 0.2135, 0.8854, 0.9083], ["O", 0.8416, 0.6375, 0.7512], ["O", 0.9063, 0.1188, 0.7919], ["N", 0.1529, 0.6113, 0.969], ["Be", 0.0612, 0.415, 0.6492], ["Be", 0.094, 0.1249, 0.8581], ["O", 0.4093, 0.5995, 0.6976], ["N", 0.9594, 0.5176, 0.8121], ["Be", 0.3015, 0.1582, 0.5996], ["Be", 0.6574, 0.2425, 0.7794], ["N", 0.4627, 0.7647, 0.9397], ["O", 0.7957, 0.5581, 0.6725], ["Be", 0.4457, 0.0892, 0.6038], ["Be", 0.5388, 0.0942, 0.9473], ["O", 0.102, 0.931, 0.9127], ["Be", 0.0039, 0.1922, 0.7124], ["O", 0.9048, 0.3162, 0.8051], ["O", 0.1962, 0.9354, 0.6518], ["O", 0.12, 0.2117, 0.7174], ["O", 0.7766, 0.1361, 0.8932], ["O", 0.2518, 0.2446, 0.5736], ["N", 0.5942, 0.565, 0.6546], ["Be", 0.2361, 0.5721, 0.9311], ["O", 0.0378, 0.6797, 0.8689], ["N", 0.2767, 0.8028, 0.8819], ["N", 0.7118, 0.4102, 0.5858], ["Be", 0.2242, 0.4973, 0.854], ["Be", 0.0601, 0.4592, 0.791], ["Be", 0.7032, 0.1163, 0.6988], ["Be", 0.357, 0.7458, 0.9149], ["Be", 0.4111, 0.5269, 0.7386], ["Be", 0.2549, 0.4124, 0.6549], ["Be", 0.0018, 0.2162, 0.6202], ["Be", 0.2323, 0.6615, 0.7852], ["N", 0.9799, 0.3665, 0.885], ["O", 0.2078, 0.6069, 0.8344], ["Be", 0.9645, 0.2159, 0.8058], ["Be", 0.1555, 0.9655, 0.8128], ["N", 0.4277, 0.9778, 0.7476], ["O", 0.2427, 0.3071, 0.7701], ["Be", 0.0897, 0.4148, 0.8741], ["O", 0.889, 0.2407, 0.6038], ["O", 0.0782, 0.198, 0.8138], ["O", 0.2471, 0.3307, 0.6905], ["Be", 0.8827, 0.835, 0.6859], ["Be", 0.9692, 0.8486, 0.8263], ["O", 0.3487, 0.398, 0.6211], ["O", 0.953, 0.7363, 0.9439], ["N", 0.1686, 0.4787, 0.9047], ["O", 0.6555, 0.1133, 0.9632], ["Be", 0.3517, 0.9121, 0.5816], ["O", 0.1263, 0.7301, 0.7882], ["Be", 0.5519, 0.9925, 0.8854], ["N", 0.566, 0.3521, 0.6422], ["O", 0.1412, 0.4187, 0.8252], ["O", 0.6147, 0.8712, 0.713], ["O", 0.5855, 0.0961, 0.8668], ["Be", 0.4561, 0.0805, 0.7794], ["Be", 0.8553, 0.3581, 0.6116], ["Be", 0.2955, 0.8259, 0.8308], ["O", 0.3099, 0.7612, 0.666], ["Be", 0.9355, 0.4024, 0.8371], ["N", 0.1099, 0.6215, 0.5737], ["Be", 0.5799, 0.5454, 0.8914], ["O", 0.6995, 0.4873, 0.885], ["O", 0.0793, 0.4148, 0.7432], ["O", 0.1304, 0.0793, 0.9814], ["Be", 0.4291, 0.5056, 0.8232], ["O", 0.3216, 0.4858, 0.9563], ["Be", 0.6565, 0.4846, 0.8364], ["Be", 0.9212, 0.43, 0.9226], ["Be", 0.4499, 0.3243, 0.6299], ["Be", 0.9995, 0.951, 0.8882], ["N", 0.2142, 0.6367, 0.7284], ["N", 0.3344, 0.4373, 0.8386], ["Be", 0.7448, 0.6039, 0.8965], ["N", 0.7854, 0.7661, 0.6708], ["O", 0.281, 0.806, 0.5891], ["O", 0.2665, 0.9638, 0.9449], ["Be", 0.5123, 0.7673, 0.5785], ["Be", 0.443, 0.6965, 0.7928], ["O", 0.6339, 0.6659, 0.8943], ["Be", 0.0585, 0.8456, 0.6634], ["N", 0.3339, 0.0335, 0.594], ["O", 0.4405, 0.5763, 0.7826], ["Be", 0.8172, 0.2606, 0.6965], ["Be", 0.6476, 0.0693, 0.7813], ["Be", 0.7985, 0.1669, 0.6238], ["O", 0.9801, 0.0612, 0.8683], ["O", 0.784, 0.62, 0.9474], ["O", 0.9392, 0.1901, 0.9365], ["N", 0.4741, 0.2766, 0.8658], ["Be", 0.6688, 0.7895, 0.8856], ["Be", 0.5543, 0.6682, 0.9378], ["Be", 0.1609, 0.3247, 0.7329], ["N", 0.1625, 0.4941, 0.6511], ["O", 0.7616, 0.6194, 0.5958], ["Be", 0.2519, 0.3885, 0.8069]]}, "definitions": "The barrier for holes is the channel's valence edge less the insulator's, and that for electrons is the insulator's conduction edge less the channel's. By our own rule, the glass's valence edge passes over one filled level for every 20 anions, which in oxides usually puts it 0.2 to 0.7 eV under the highest, and with nitrogen can put it further. Its conduction edge passes over up to as many empty levels that are spread over fewer than ten atoms.", "notes_on_the_results": {"caveats": ["The channel has next to no gap in this calculation, and any that the real one has would lower the barrier for electrons."]}, "run_times": ["r²SCAN and HSE06 on the channel's crystal in our DFT code (8 atoms): 59 s on 16 vCPUs (AMD EPYC).", "melt, quench and vibrations of the glass with PET-MAD, 6 runs (161 atoms): 1,662 to 3,516 s each on 4 vCPUs (AMD EPYC, Intel Xeon).", "r²SCAN relaxation of the glass in our DFT code, 6 runs (161 atoms): 75 to 212 s each on 16 vCPUs (AMD EPYC).", "levels of the glass in our DFT code, once with HSE06 and twice with dielectric-dependent PBE0, 6 runs (161 atoms): 147 to 275 s each on 16 vCPUs (AMD EPYC).", "melt and quench of the insulator on the channel with PET-MAD, 10 runs (334 atoms): 760 to 2,169 s each on 16 vCPUs (AMD EPYC, Intel Xeon).", "r²SCAN relaxation of the stack in our DFT code, 10 runs (334 atoms): 250 to 619 s each on 16 vCPUs (AMD EPYC, Intel Xeon)."]}